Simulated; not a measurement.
{"property": "hyperfine couplings of a paramagnetic defect, as ESR and ENDOR would see them", "host": "zinc-blende GaAs", "formula": "GaAs", "defect": "Cu on a site of Ga next to an interstitial Li", "symbol": "Cu_Ga–Li_i", "charge": 0, "spin_S": "1/2", "method": "HSE06 in the plane-wave PAW program VASP 6.6.1 (a patched build), in a supercell at a fixed spin. The starting structure and the spin came from an earlier search over sites, shapes and spins, in r²SCAN and HSE06 in our DFT code.", "no_result": "Its calculation didn't finish. So it has no couplings here, which says nothing of the real defect's.", "run_times": ["an HSE06 relaxation and hyperfine couplings in VASP, with no result as it passed its time limit: 60,004 s on 32 vCPUs (AMD EPYC)."]}